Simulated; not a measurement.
{"property": "adsorption energy", "adsorbate": "HF", "adsorbate_name": "hydrogen fluoride", "adsorbate_formula": "HF", "surface": "bare MgO(100)", "series": ["Adsorption of the hydrides of C, N, O and F on bare MgO(100), changing the element", "Adsorption of the hydrogen halides on bare MgO(100), changing the halogen", "Adsorption of fluorinating gases on bare MgO(100), changing the gas", "Adsorption of HF on bare oxides, changing the oxide"], "definition": "The energy of the slab with one adsorbate, less those of the relaxed clean slab and the free adsorbate, so that a negative one means binding. It has no zero-point, thermal or spin–orbit term.", "method": "Plane-wave PAW DFT, with a dipole correction and Gaussian smearing of 0.01 eV, extrapolated to none. r²SCAN+rVV10 relaxed the slabs at a cutoff of 570 eV with the Γ point. rev-vdW-DF2, RPBE-D3, HSE06-D3 and ωB97M-V are self-consistent single points on those structures, at 510 eV (570 for ωB97M-V). D3 is the dftd3 library's, with zero damping for RPBE and Becke–Johnson damping for HSE06. The free adsorbate is in a box, at Γ. The DFT code's cutoffs are the middle of a smooth edge, and its single points have its search for lower electronic states. The slab's runs have no spin, and that with the adsorbate was tested for a magnetic state.", "slab": "The slab was cut from the bulk crystal, with 3 planes, of which the lowest is held. Its back is bare and relaxed. Its cell has 48 Mg and 48 O, and one adsorbate on one side, which is 0.71 per nm².", "search": "The learned potential PET-MAD with D3 proposed poses from 80 starts and 24 further moves, and a second search proposed other sites for a product. DFT took a few steps in 12 trials, and went on to relax 9. The search was for the whole molecule, and didn't look for its reactions, whose products may lie much lower. Starts were put in contact, so a barrier may lie between the gas and a structure here.", "known_errors": "Against 25 measured energies of small molecules on bare MgO, TiO₂ and ZnO, r²SCAN+rVV10 passed our check. It missed them by 0.12 eV on average (20% of their mean), always binding too strongly, and changes between like cases by 0.08 eV (23%). The other methods' errors in the energies were 9% in rev-vdW-DF2, 17% in RPBE-D3, 24% in HSE06-D3 and 19% in ωB97M-V. None of those adsorbates split or took the slab's atoms, so this case counts as unchecked. In 76 adsorptions of molecules on silicon and, less often, its oxide and nitride, mostly weak ones, the mean differences from our values corrected to CCSD(T) were 8% (0.05 eV) for r²SCAN+rVV10, 10% for rev-vdW-DF2, 12% for ωB97M-V, 15% for RPBE-D3 and 17% for HSE06-D3. In 70 random cases, two searches that were at least as thorough as this one differed by over 0.05 eV in five (by up to 1.2 eV, or about 50%), and in a sixth only one of them found a minimum with the molecule whole. So a lower structure is missed in a few per cent or more. In 25 cases, 1.3 to 2 times the area moved the energy by 0.02 eV on average (1%), and 0.19 at most. In 27 cases on nine crystalline faces, a slab half as thick again moved it by 0.01 eV on average (1%) and 0.08 at most, but on rutile TiO₂(110) the thickness moved it by up to 0.3 eV (12%).", "outcome": "No start stayed whole when DFT relaxed it, even one that began with no bond to the surface, so there is no value for the whole adsorbate. The rest is for the lowest product of those starts or of the same at other sites, which needn't be the lowest that there is.", "energy_of_that_product_eV": {"r²SCAN+rVV10": -1.14, "rev-vdW-DF2": -0.98, "RPBE-D3": -0.98, "HSE06-D3": -1.1, "ωB97M-V": -1.02}, "agreement": "The 5 functionals agree on the sign. They span 0.16 eV, or 14% of r²SCAN+rVV10's value.", "in_r²SCAN+rVV10": {"geometry": {"about": "A bond here is a distance within 0.4 Å of the sum of two covalent radii, or 0.3 Å with H.", "binding": "It is split into F (bonded to the surface's Mg) and H (bonded to the surface's O). Within the adsorbate 1 F–H bond opened.", "bonds_to_the_surface": {"adsorbate F to surface Mg (which had bonds to 5 O)": {"ang": [1.94], "bond_index_ICOBI": [0.12]}, "adsorbate H to surface O (which had bonds to 5 Mg)": {"ang": [1.04], "bond_index_ICOBI": [0.63]}}, "hydrogen_bonds_ang": [{"surface O–H···F": 1.39}], "height_of_its_lowest_F_over_the_outermost_Mg_and_O_ang": 1.92, "largest_move_in_the_slab_but_for_H_ang": {"Mg": 0.26}, "shortest_distance_to_its_periodic_images_ang": 11.18}, "rVV10's_term_within_the_whole_eV": -0.07, "bader_charges_e": {"net_on_the_adsorbate's_atoms": -0.22, "at_its_closest_bonds_before_and_after": {"adsorbate F": [-0.72, -0.86], "surface Mg (which had bonds to 5 O)": [1.74, 1.75], "adsorbate H": [0.72, 0.64], "surface O (which had bonds to 5 Mg)": [-1.74, -1.6]}}, "dipole_of_the_free_adsorbate_debye": 1.79, "shift_of_the_vacuum_level_on_adsorption_eV": 0.53, "other_relaxed_structures": [{"binding": "It is split into F (bonded to the surface's Mg) and H (bonded to the surface's O). Within the adsorbate 1 F–H bond opened.", "energy_from_the_same_zero_eV": -0.88}], "structure": {"about": "In Å, from the slab's nearest atom, with z along the outward normal.", "cell_ang": [[11.866, 0.0, 0.0], [0.0, 11.866, 0.0], [0.0, 0.0, 21.0]], "adsorbate": ["F -1.08 1.08 1.84", "H -0.33 0.33 0.93"], "nearest_atoms_of_the_slab": ["O 0.00 0.00 0.00", "Mg -1.68 1.69 0.10", "Mg 1.44 1.64 -0.11", "Mg -1.64 -1.44 -0.11", "Mg 1.45 -1.45 -0.11", "O -0.08 3.08 -0.11", "O -3.07 0.08 -0.11", "Mg -0.11 0.11 -2.21", "O 2.88 0.10 -0.07", "O -0.10 -2.88 -0.07", "O -3.10 3.10 -0.07", "O -1.57 1.57 -2.16", "O 1.38 1.57 -2.18", "O -1.57 -1.38 -2.18"]}}, "orbital_levels_from_the_vacuum_eV": {"about": "A thin slab's edges differ from a thick crystal's, and may be those of either face. An empty level within 1.2 eV of the vacuum is left out.", "r²SCAN+rVV10": {"clean_slab_over_the_whole_zone": {"highest_filled": -5.45, "lowest_empty": -1.36}, "free_adsorbate": {"highest_filled": -10.07}, "with_the_adsorbate_on_the_mesh": {"highest_filled": -5.97, "lowest_empty": -1.81, "shares_of_those_on_the_adsorbate": [0.0, 0.01]}}, "HSE06": {"clean_slab_over_the_whole_zone": {"highest_filled": -6.1, "lowest_empty": -1.22}, "free_adsorbate": {"highest_filled": -11.42}, "with_the_adsorbate_on_the_mesh": {"highest_filled": -6.66, "lowest_empty": -1.69, "shares_of_those_on_the_adsorbate": [0.0, 0.01]}}}, "runs_below": "They are those on the slab with its adsorbate, and any that ran out of memory. The references' had like inputs, and are left out with their warnings. The first steps were stopped after six on purpose, which the DFT code can call a failure.", "run_times": ["search for poses with the learned potential PET-MAD-S 1.6.0 and D3 (98 atoms): 741 s on 16 vCPUs (AMD EPYC).", "r²SCAN+rVV10 first steps from several poses in the DFT code, 4 runs (98 atoms): 60 to 285 s each on 8 vCPUs (AMD EPYC).", "r²SCAN+rVV10 relaxation, 9 runs (98 atoms): 40 to 193 s each on 8 vCPUs (AMD EPYC).", "relaxations with a learned potential, and not DFT (98 atoms): 13 s on one shared H100.", "r²SCAN+rVV10 single point, 2 runs (98 atoms): 91 to 179 s each on 8 vCPUs (AMD EPYC).", "rev-vdW-DF2 and RPBE single points (98 atoms): 35 s on 8 vCPUs (AMD EPYC).", "HSE06 single point (98 atoms): 16 s on one H200.", "ωB97M-V single point (98 atoms): 27 s on one H200."]}